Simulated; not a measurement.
{"material": "amorphous Ge₀.₅Hf₀.₅O₁.₄₅N₀.₃₆ on GaN", "family": "amorphous insulators on GaN and silicon carbide", "design": {"channel": "GaN", "host": "Hf", "guest": "Ge", "share": 0.5, "nitrogen": 0.2}, "what": "one cell of amorphous Ge₀.₅Hf₀.₅O₁.₄₅N₀.₃₆", "formula": "Hf19Ge19N14O55", "method": "Quenched from the melt with the learned potential PET-MAD, which also gave the vibrations, and relaxed with its cell in r²SCAN (our DFT code). The gap with vibrations is from one snapshot, so its difference from the gap at rest is noisy. A gap is at Γ. It passes over one filled level for every 20 anions, and up to as many empty ones that are spread over fewer than ten atoms. The optical permittivity is from r²SCAN in VASP.", "check_against_measurements": {"summary": "Barriers for holes were compared with 18 photoemission values from three groups, mostly of simple oxides on GaN. A change of insulator within one group's values was 0.63 eV off, against 1.03 eV for predicting no change, but among the metal oxides alone it was hardly better than predicting no change. Barriers for electrons failed the same check (1.6 eV off, no better than no change), and oxynitrides, the interface's own dipole and the other properties are unchecked.", "properties": {"barrier for holes": {"bar": "missed, with an error in a change of 0.63 eV, where 0.5 was allowed and predicting no change gives 1.03", "least_change_taken_as_resolved": "0.65 eV"}}, "failed": {"barrier for electrons": "an error in a change of 1.63 eV, against a bar of 0.50 and 1.60 for predicting no change"}}, "known_limit": "Against 12 measured cases on GaN and SiC, ten of this method's conduction edges were within about 0.8 eV, as often high as low. MgO's was about 3 eV too low, and that of an oxide of Al and Ti 1.5 eV too high. So a change in the barrier for electrons between insulators was no better than predicting none.", "caveats": ["By our own rule, a cell is partly crystallised if its cations' strongest Bragg peak is over half a perfect crystal's. Glassy ones have 0.15 to 0.4 of it, and some lie between.", "The hybrid's gaps of these glasses can miss those of real films by about 2 eV either way. Silica's is 9.9 eV against a measured 8.9 (Afanas'ev and Stesmans, 2000), and MgO's barriers on GaN are 2.3 eV for holes and 0.1 for electrons, against a measured 1.2 and 2.8 (Supardan and colleagues, 2019)."], "quench_ps": 14.7, "partly_crystallised": false, "density_g_cm3": 6.154, "optical_permittivity_zz": 3.663, "gap_ev": {"r2scan": 3.654, "hse06": 4.559, "dielectric_dependent_pbe0": 5.52, "dielectric_dependent_pbe0_with_vibrations": 5.38}, "cations": {"Ge": {"anions_around": 3.895, "median_bond_angstrom": 1.79}, "Hf": {"anions_around": 6.211, "median_bond_angstrom": 2.124}}, "largest_force_left_ev_angstrom": 0.066, "structure_from_learned_potential": {"lattice_angstrom": [[11.675, 0.0, 0.0], [0.0, 11.675, 0.0], [0.0, 0.0, 11.675]], "sites_fractional": [["O", 0.6359, 0.4747, 0.908], ["O", 0.9082, 0.5697, 0.8604], ["O", 0.7114, 0.3079, 0.7346], ["O", 0.5202, 0.9096, 0.8457], ["N", 0.445, 0.834, 0.6164], ["O", 0.4868, 0.2715, 0.8632], ["Ge", 0.9497, 0.5778, 0.0086], ["Ge", 0.7969, 0.1149, 0.9975], ["Hf", 0.6499, 0.3077, 0.8892], ["Ge", 0.0409, 0.3636, 0.0727], ["Ge", 0.1672, 0.2342, 0.8761], ["Ge", 0.0001, 0.5199, 0.7288], ["Hf", 0.2339, 0.2271, 0.1702], ["N", 0.1587, 0.8596, 0.3309], ["O", 0.3769, 0.4671, 0.9732], ["O", 0.3724, 0.6355, 0.5287], ["Ge", 0.3636, 0.339, 0.9011], ["O", 0.8462, 0.9321, 0.8164], ["O", 0.3866, 0.0508, 0.6999], ["Hf", 0.9615, 0.0763, 0.1858], ["O", 0.1007, 0.5831, 0.0008], ["O", 0.0183, 0.7951, 0.8483], ["Hf", 0.1675, 0.7343, 0.9033], ["Ge", 0.6262, 0.7888, 0.1334], ["O", 0.6763, 0.5332, 0.1556], ["O", 0.8669, 0.1349, 0.691], ["N", 0.323, 0.8512, 0.5726], ["O", 0.383, 0.2907, 0.2168], ["N", 0.6477, 0.0025, 0.6471], ["Hf", 0.2384, 0.972, 0.6737], ["Hf", 0.7024, 0.9503, 0.4827], ["Ge", 0.4398, 0.9114, 0.2872], ["O", 0.6922, 0.7791, 0.54], ["Hf", 0.0222, 0.9725, 0.8639], ["O", 0.0107, 0.2141, 0.5316], ["N", 0.5624, 0.9148, 0.1833], ["N", 0.9024, 0.8639, 0.4767], ["O", 0.5468, 0.1354, 0.1395], ["Ge", 0.8921, 0.7738, 0.1706], ["O", 0.5836, 0.3563, 0.0804], ["O", 0.0482, 0.9667, 0.691], ["N", 0.8001, 0.3442, 0.5147], ["Hf", 0.518, 0.734, 0.4755], ["Hf", 0.0275, 0.2644, 0.3748], ["O", 0.0519, 0.3124, 0.9314], ["O", 0.5571, 0.8924, 0.4113], ["O", 0.0134, 0.4306, 0.4103], ["O", 0.1623, 0.0576, 0.1794], ["Ge", 0.8376, 0.2913, 0.6589], ["O", 0.256, 0.842, 0.7909], ["O", 0.2136, 0.6246, 0.7844], ["Ge", 0.504, 0.9565, 0.701], ["O", 0.0107, 0.0707, 0.3533], ["O", 0.3743, 0.029, 0.3568], ["Hf", 0.2536, 0.7082, 0.414], ["N", 0.879, 0.7136, 0.0303], ["O", 0.1606, 0.0354, 0.5261], ["O", 0.7806, 0.2685, 0.0238], ["O", 0.8436, 0.6078, 0.4766], ["N", 0.8653, 0.2507, 0.2765], ["O", 0.1798, 0.3974, 0.1319], ["Ge", 0.8397, 0.7374, 0.5505], ["N", 0.5684, 0.7137, 0.0189], ["O", 0.6035, 0.6143, 0.3854], ["O", 0.1359, 0.911, 0.9806], ["O", 0.6576, 0.0726, 0.3476], ["O", 0.8013, 0.4836, 0.3116], ["Ge", 0.0252, 0.7976, 0.3928], ["Hf", 0.2605, 0.5638, 0.1309], ["Hf", 0.7484, 0.2209, 0.3955], ["Hf", 0.205, 0.0323, 0.3638], ["N", 0.7854, 0.0434, 0.1356], ["O", 0.0998, 0.7083, 0.4904], ["Ge", 0.5529, 0.7648, 0.8707], ["Hf", 0.5378, 0.5313, 0.0367], ["O", 0.2545, 0.3279, 0.7965], ["Ge", 0.8735, 0.4647, 0.4468], ["O", 0.2428, 0.7269, 0.0649], ["Ge", 0.7516, 0.0443, 0.7582], ["O", 0.9777, 0.9019, 0.1681], ["O", 0.8851, 0.6958, 0.6832], ["O", 0.0486, 0.2353, 0.1565], ["Ge", 0.7106, 0.6053, 0.2864], ["O", 0.9436, 0.376, 0.7184], ["O", 0.8153, 0.0848, 0.4857], ["Ge", 0.525, 0.2729, 0.1904], ["O", 0.1919, 0.2175, 0.3399], ["N", 0.9199, 0.4531, 0.0958], ["O", 0.9686, 0.7062, 0.2813], ["O", 0.2766, 0.2322, 0.9913], ["O", 0.4062, 0.7697, 0.3411], ["O", 0.3394, 0.9121, 0.1716], ["O", 0.6865, 0.7453, 0.8105], ["Hf", 0.333, 0.7056, 0.693], ["O", 0.2196, 0.6064, 0.2859], ["O", 0.9483, 0.0819, 0.9887], ["O", 0.145, 0.1006, 0.8221], ["Hf", 0.8489, 0.7451, 0.843], ["Hf", 0.1838, 0.8768, 0.1432], ["Ge", 0.6469, 0.0411, 0.1995], ["N", 0.6992, 0.116, 0.8818], ["N", 0.7436, 0.7545, 0.2337], ["O", 0.454, 0.6725, 0.8091], ["Hf", 0.9796, 0.0493, 0.5518], ["O", 0.6335, 0.3074, 0.2906], ["O", 0.4222, 0.5605, 0.1618], ["Hf", 0.7689, 0.3738, 0.1644]]}, "structure_after_r2scan": {"lattice_angstrom": [[11.793, 0.378, -0.154], [0.378, 11.405, 0.284], [-0.154, 0.284, 11.753]], "sites_fractional": [["O", 0.6492, 0.4919, 0.9159], ["O", 0.8795, 0.5699, 0.8541], ["O", 0.7025, 0.3364, 0.7397], ["O", 0.5033, 0.9371, 0.8641], ["N", 0.4665, 0.8421, 0.6436], ["O", 0.4832, 0.2946, 0.8625], ["Ge", 0.9358, 0.5735, 0.9976], ["Ge", 0.7905, 0.1148, 0.0029], ["Hf", 0.6445, 0.3226, 0.893], ["Ge", 0.0447, 0.3564, 0.0713], ["Ge", 0.1716, 0.2225, 0.8835], ["Ge", 0.9914, 0.5238, 0.7398], ["Hf", 0.248, 0.2035, 0.1816], ["N", 0.1744, 0.8288, 0.326], ["O", 0.3666, 0.4679, 0.9845], ["O", 0.3989, 0.6356, 0.5481], ["Ge", 0.3542, 0.3417, 0.9099], ["O", 0.8433, 0.9428, 0.8109], ["O", 0.368, 0.0662, 0.6993], ["Hf", 0.9641, 0.0656, 0.1802], ["O", 0.0811, 0.5618, 0.9641], ["O", 0.0142, 0.7869, 0.8369], ["Hf", 0.1615, 0.7077, 0.9022], ["Ge", 0.6465, 0.8102, 0.1356], ["O", 0.6754, 0.549, 0.1533], ["O", 0.8497, 0.1504, 0.6926], ["N", 0.3499, 0.8566, 0.5871], ["O", 0.3772, 0.3161, 0.21], ["N", 0.628, 0.0363, 0.6599], ["Hf", 0.2353, 0.971, 0.6772], ["Hf", 0.6575, 0.9823, 0.4965], ["Ge", 0.4316, 0.9106, 0.2677], ["O", 0.7046, 0.8122, 0.523], ["Hf", 0.0188, 0.9664, 0.8609], ["O", 0.994, 0.1956, 0.5096], ["N", 0.5679, 0.9243, 0.199], ["N", 0.9436, 0.8479, 0.468], ["O", 0.5408, 0.157, 0.1391], ["Ge", 0.9036, 0.7611, 0.1689], ["O", 0.582, 0.3748, 0.0758], ["O", 0.0447, 0.9738, 0.6904], ["N", 0.7884, 0.3513, 0.512], ["Hf", 0.5161, 0.7549, 0.488], ["Hf", 0.0273, 0.2604, 0.3612], ["O", 0.0513, 0.2985, 0.9349], ["O", 0.5206, 0.924, 0.4201], ["O", 0.0088, 0.4227, 0.4098], ["O", 0.1576, 0.0337, 0.1739], ["Ge", 0.8214, 0.3072, 0.6606], ["O", 0.2505, 0.833, 0.7901], ["O", 0.2415, 0.6113, 0.7902], ["Ge", 0.4963, 0.9808, 0.7169], ["O", 0.0182, 0.0543, 0.3456], ["O", 0.3503, 0.0451, 0.2947], ["Hf", 0.2788, 0.6733, 0.4148], ["N", 0.8796, 0.72, 0.0241], ["O", 0.1584, 0.0048, 0.52], ["O", 0.7757, 0.2709, 0.0275], ["O", 0.8465, 0.6138, 0.4704], ["N", 0.8647, 0.2476, 0.273], ["O", 0.1804, 0.3819, 0.133], ["Ge", 0.8488, 0.749, 0.5339], ["N", 0.5848, 0.7382, 0.0275], ["O", 0.6088, 0.6433, 0.3877], ["O", 0.1313, 0.8855, 0.977], ["O", 0.6421, 0.0972, 0.3504], ["O", 0.7997, 0.4856, 0.3111], ["Ge", 0.0475, 0.7625, 0.3876], ["Hf", 0.2893, 0.526, 0.1466], ["Hf", 0.7544, 0.2253, 0.3945], ["Hf", 0.1948, 0.0063, 0.358], ["N", 0.7794, 0.0385, 0.1425], ["O", 0.1292, 0.6662, 0.486], ["Ge", 0.5536, 0.7899, 0.8832], ["Hf", 0.5372, 0.5584, 0.0217], ["O", 0.246, 0.3267, 0.8052], ["Ge", 0.8718, 0.4648, 0.448], ["O", 0.2262, 0.6848, 0.0735], ["Ge", 0.743, 0.0653, 0.7609], ["O", 0.9844, 0.8889, 0.1682], ["O", 0.8715, 0.7064, 0.6755], ["O", 0.0549, 0.2236, 0.1609], ["Ge", 0.7078, 0.6146, 0.2866], ["O", 0.9358, 0.3887, 0.6979], ["O", 0.8053, 0.0651, 0.4872], ["Ge", 0.5219, 0.2988, 0.1895], ["O", 0.1919, 0.2008, 0.3399], ["N", 0.9194, 0.4478, 0.0931], ["O", 0.9909, 0.6799, 0.2738], ["O", 0.2829, 0.2199, 0.9981], ["O", 0.4068, 0.7731, 0.3465], ["O", 0.3471, 0.8754, 0.1474], ["O", 0.6755, 0.7767, 0.8047], ["Hf", 0.352, 0.7052, 0.7117], ["O", 0.2614, 0.5563, 0.3061], ["O", 0.9405, 0.0714, 0.9899], ["O", 0.1474, 0.0896, 0.8289], ["Hf", 0.8402, 0.7553, 0.8318], ["Hf", 0.1882, 0.8513, 0.1378], ["Ge", 0.6418, 0.0558, 0.2061], ["N", 0.692, 0.1262, 0.8874], ["N", 0.7612, 0.7585, 0.2353], ["O", 0.4629, 0.6759, 0.8542], ["Hf", 0.9777, 0.0249, 0.5352], ["O", 0.6357, 0.3218, 0.2866], ["O", 0.4458, 0.5584, 0.1627], ["Hf", 0.7661, 0.3839, 0.1594]]}, "run_times": ["r²SCAN and HSE06 on the channel's crystal in our DFT code (4 atoms): 11 s on 16 vCPUs (Intel Xeon).", "melt, quench and vibrations of the glass with PET-MAD, 6 runs (107 atoms): 1,203 to 3,453 s each on 4 vCPUs (AMD EPYC, Intel Xeon).", "r²SCAN relaxation of the glass in our DFT code, 6 runs (107 atoms): 319 to 1,498 s each on 16 vCPUs (Intel Xeon).", "levels of the glass in our DFT code, once with HSE06 and twice with dielectric-dependent PBE0, 6 runs (107 atoms): 570 to 1,308 s each on 16 vCPUs (Intel Xeon).", "melt and quench of the insulator on the channel with PET-MAD, 10 runs (289 atoms): 1,263 to 2,540 s each on 16 vCPUs (AMD EPYC).", "r²SCAN relaxation of the stack in our DFT code, 10 runs (379 atoms): 479 to 1,422 s each on 16 vCPUs (Intel Xeon)."]}